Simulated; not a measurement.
{"formula": "SrAg6F8", "space_group": "R-3", "property": "refractive index and optical absorption", "method": {"name": "r²SCAN by independent particles, moved to HSE06's gap, without excitons, local fields, phonons or spin–orbit coupling", "program": "dft", "known_error": "In our tests on 54 crystals with direct gaps over 1.2 eV, it missed the refractive index measured below the gap by 3% on average, while Abbe numbers were about a quarter too high, and absorption near the edge was often only half the measured."}, "notes": ["The onsets share the error of HSE06's gap. In our tests on 80 compounds of Cu or Ag, HSE06 missed the measured gap by 0.35 eV on average, and was usually too narrow.", "The remaining notes are on the crystal's structure and ground state.", "r²SCAN puts Cu's and Ag's filled d levels too high, so such a compound's gap is typically 1 to 2 eV too narrow, and can close."], "caution": "Some of these results are doubtful; see the notes after them.", "values": {"refractive_index_at_long_wavelengths": 1.79, "electronic_permittivity": 3.2, "refractive_index_at_589_nm": 1.84, "refractive_index_at_589_nm_by_polarisation": {"across c": 1.84, "along c": 1.85}, "birefringence_at_long_wavelengths": 0.003, "birefringence_at_589_nm": 0.007, "abbe_number": null, "onset_of_direct_absorption_at_1_per_μm_eV": 2.87, "onset_above_band_gap_eV": 0.4, "onset_of_direct_absorption_at_10_per_μm_eV": 4.3, "direct_absorption_at_589_nm_per_μm": 0, "efficiency_of_an_ideal_solar_cell_0.5_μm_thick_by_direct_absorption_percent": 6.8}, "structure": {"cell": {"a": 9.522, "c": 8.954}, "sites": [["Ag", "18f", 0.0041, 0.2192, 0.3805], ["Sr", "3a", 0, 0, 0], ["F", "6c", 0, 0, 0.2815], ["F", "18f", 0.0446, 0.7811, 0.101]], "relaxed_in": "r²SCAN", "starting_structure": "a calculated one from the Alexandria database"}, "ground_state": {"method": "r²SCAN", "program": "dft", "energy_above_hull_meV_per_atom": 58, "magnetic_order": "none"}, "notes_on_the_results": {"notes": ["Every transition is moved up by 1.29 eV, which makes the least direct gap 2.55 eV, as in HSE06. The band gap in HSE06 is 2.47 eV, and without phonons nothing is absorbed between the two.", "The transition across r²SCAN's least direct gap, at Γ, is weak: its Kane energy 2|p|²/m is 0.06 eV, as a mean over polarisations (0.09 across c and 0.00 along c). That is summed over the 2 transitions within about 0.03 eV of the lowest. No transition at that point up to 3.0 eV higher has a mean Kane energy of 1 eV.", "Direct absorption that is under 1 per μm, but can still matter in a thick piece, begins at the least direct gap of 2.55 eV.", "Some polarisation reaches 1 per μm at 2.74 eV, and at 2.98 eV all of them do, a spread of 0.24 eV. By axis, it is first reached at 2.98 eV across c and 2.74 eV along c.", "Up to 10 eV, the mean ε₂, smoothed, has a peak of 2.1 at 6.8 eV.", "The mean index rises by 0.0620 from 656 to 486 nm, for an Abbe number of 13.6, which doesn't count, since the crystal absorbs at or near those wavelengths.", "Sunlight (AM1.5G) offers 6.6 mA/cm² above the band gap of 2.47 eV, of which a film 500 nm thick on a mirror, with no reflection at its front, absorbs 3.5 by direct transitions. With only the radiative loss of a perfect absorber with that gap, a film's efficiency would be 6.8%. That is as uncertain as the absorption near the edge.", "The shift exceeds the gap that it corrects, so the strength of the absorption near the edge is uncertain.", "Spin–orbit coupling, which is left out, narrows the band gap by 0.07 eV, and may move the onsets by as much."]}, "run_times": {"this_property": ["HSE06 single point with band energies (15 atoms, 81 k-points, bands at 4 k-points): 53 s on 16 vCPUs (AMD EPYC).", "r²SCAN single point with independent-particle optics, 2 runs (15 atoms, 100 k-points): 18 s (1 k-point for the optics, 26 empty bands) and 4.4 min (54 empty bands) on 4 vCPUs (AMD EPYC).", "Together these used 33 vCPU-minutes."]}}